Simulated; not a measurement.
{"material": "Si₀.₇₁₈₇₅Ge₀.₂₈₁₂₅/Si₀.₅₉₃₇₅Ge₀.₄₀₆₂₅ on Ge(110)", "family": "junctions of silicon, germanium and tin", "design": {"substrate": "Ge", "face": "110", "first": "Si0.71875Ge0.28125", "second": "Si0.59375Ge0.40625"}, "junction": "Si₀.₇₁₈₇₅Ge₀.₂₈₁₂₅/Si₀.₅₉₃₇₅Ge₀.₄₀₆₂₅ on Ge(110)", "substrate": "Ge", "face": "110", "method": "VASP. Each layer is strained to the substrate's lattice and relaxed in r²SCAN+rVV10. Its band edges are HSE06's, plus the shift that spin–orbit coupling gives the valence edge in r²SCAN. A superlattice of the two, relaxed in r²SCAN, lines them up. An alloy's conduction edge is the centre of its lowest unfolded valley. Its valence edge comes from the centre of its cell's three top levels, split again by the standard three-band formula, with its parents' calculated splitting under this strain and the cell's own strength of spin–orbit coupling.", "check_against_measurements": {"summary": "Against 19 measured junctions on (001), the barrier for holes missed by 0.10 eV on average, which passed narrowly. Most were measured by only one laboratory each, 17 have pure silicon as one side, and only three differ in tin, by up to 10%. The four barriers for electrons all join silicon to alloys with at most 35% germanium, so those in germanium-rich or tin alloys are unchecked, as are junctions of germanium with its tin alloys, the (110) face and the gaps.", "properties": {"barrier for holes": {"bar": "met", "least_change_taken_as_resolved": "0.2 eV"}, "barrier for electrons": {"bar": "missed, with only four measured junctions against the six needed, though those were 0.05 eV off on average", "least_change_taken_as_resolved": "0.2 eV"}}}, "limits": "The atoms are at rest and the interfaces abrupt. Each layer is taken as coherent and uniform, whether or not it could be grown so. This method's gaps are mostly too small, by up to about 0.3 eV in cubic III–V compounds, 0.5 in cubic II–VI ones and 0.9 in ZnO, so it can close a narrow gap that is really open. Against the centre of the top levels in cells of 256 atoms, in r²SCAN without spin–orbit coupling, an alloy's valence edge was mostly within 0.04 eV, but up to 0.12 too low in alloys of very unlike anions, whose highest, partly localised level lay up to 0.18 above it. The small cell also mixes the valleys, so the conduction edge can lie 0.3 eV above the cell's lowest level, and is then uncertain by about 0.1.", "definition": "A barrier is the step in energy that a carrier meets in passing from the first layer into the second, as the mean of the superlattice's two interfaces. For electrons it is the second layer's conduction edge less the first's, and for holes the first layer's valence edge less the second's.", "barriers_eV": {"HSE06": {"electrons": 0.079, "holes": -0.051}, "HSE06 with spin–orbit coupling": {"electrons": 0.079, "holes": -0.057}}, "alignment_as_calculated": "of type II, with electrons in the first layer and holes in the second, whose edges lie 0.79 eV apart, though its smaller barrier is near enough to zero for the method's error to change the type", "first_layer": {"material": "Si0.71875Ge0.28125", "cell": "one special quasirandom structure of 32 atoms", "unstrained_a_by_Vegards_law_A": 5.493, "mean_strain_in_plane_percent": 2.86, "strain_along_growth_axis_percent": -1.29, "mean_tensile_stress_in_plane_GPa": 5.8, "mean_bond_lengths_A": {"Ge–Ge": 2.459, "Si–Ge": 2.435, "Si–Si": 2.392}, "band_gap_eV": {"HSE06": 0.856, "HSE06 with spin–orbit coupling": 0.848}, "HSE06_valleys_above_conduction_edge_eV": {"Δ": [0.0, 0.0, 0.05], "X": [0.12, 0.12, 0.02], "L": [0.31, 0.28, 0.69, 0.71], "Γ": [1.38]}, "splitting_of_top_two_valence_bands_from_its_parents_under_this_strain_eV": 0.32, "small_cells_own_highest_level_above_the_valence_edge_eV": 0.004, "structure_before_relaxing": {"cell_A": [[7.99, 0.0, 0.0], [0.0, 11.3, 0.0], [0.0, 0.0, 7.638]], "symbols": ["Si", "Si", "Si", "Si", "Ge", "Si", "Si", "Si", "Ge", "Si", "Si", "Ge", "Ge", "Ge", "Ge", "Si", "Si", "Si", "Si", "Si", "Si", "Si", "Ge", "Si", "Si", "Ge", "Si", "Si", "Si", "Si", "Ge", "Si"], "positions_A": [[0.0, 0.0, 0.955], [0.0, 1.412, 2.864], [1.998, 2.825, 2.864], [1.998, 4.238, 0.955], [0.0, 0.0, 4.774], [0.0, 1.412, 6.683], [1.998, 2.825, 6.683], [1.998, 4.238, 4.774], [0.0, 5.65, 0.955], [0.0, 7.062, 2.864], [1.998, 8.475, 2.864], [1.998, 9.888, 0.955], [0.0, 5.65, 4.774], [0.0, 7.062, 6.683], [1.998, 8.475, 6.683], [1.998, 9.888, 4.774], [3.995, 0.0, 0.955], [3.995, 1.412, 2.864], [5.993, 2.825, 2.864], [5.993, 4.238, 0.955], [3.995, 0.0, 4.774], [3.995, 1.412, 6.683], [5.993, 2.825, 6.683], [5.993, 4.238, 4.774], [3.995, 5.65, 0.955], [3.995, 7.062, 2.864], [5.993, 8.475, 2.864], [5.993, 9.888, 0.955], [3.995, 5.65, 4.774], [3.995, 7.062, 6.683], [5.993, 8.475, 6.683], [5.993, 9.888, 4.774]]}, "structure_after_relaxing": {"cell_A": [[7.99, 0.0, 0.0], [0.0, 11.3, 0.0], [0.0, 0.0, 7.668]], "symbols": ["Si", "Si", "Si", "Si", "Ge", "Si", "Si", "Si", "Ge", "Si", "Si", "Ge", "Ge", "Ge", "Ge", "Si", "Si", "Si", "Si", "Si", "Si", "Si", "Ge", "Si", "Si", "Ge", "Si", "Si", "Si", "Si", "Ge", "Si"], "positions_A": [[-0.022, 0.025, 0.966], [-0.004, 1.463, 2.855], [2.013, 2.802, 2.871], [2.028, 4.218, 0.963], [0.004, -0.005, 4.784], [0.021, 1.43, 6.729], [2.006, 2.801, 6.714], [2.024, 4.211, 4.788], [0.003, 5.611, 0.998], [0.001, 7.117, 2.881], [1.982, 8.47, 2.896], [2.001, 9.937, 0.99], [-0.001, 5.604, 4.755], [-0.004, 7.071, 6.706], [2.037, 8.464, 6.688], [2.028, 9.907, 4.763], [4.016, 0.02, 0.974], [3.999, 1.431, 2.878], [5.977, 2.81, 2.876], [5.963, 4.239, 0.987], [3.991, -0.004, 4.775], [3.974, 1.396, 6.706], [5.985, 2.805, 6.709], [5.966, 4.234, 4.764], [3.993, 5.61, 0.948], [3.995, 7.074, 2.876], [6.008, 8.494, 2.872], [5.988, 9.94, 0.984], [3.996, 5.606, 4.804], [3.999, 7.017, 6.711], [5.953, 8.487, 6.714], [5.963, 9.915, 4.768]]}}, "second_layer": {"material": "Si0.59375Ge0.40625", "cell": "one special quasirandom structure of 32 atoms", "unstrained_a_by_Vegards_law_A": 5.521, "mean_strain_in_plane_percent": 2.34, "strain_along_growth_axis_percent": -1.15, "mean_tensile_stress_in_plane_GPa": 4.8, "mean_bond_lengths_A": {"Ge–Ge": 2.468, "Si–Ge": 2.425, "Si–Si": 2.389}, "band_gap_eV": {"HSE06": 0.884, "HSE06 with spin–orbit coupling": 0.87}, "HSE06_valleys_above_conduction_edge_eV": {"Δ": [0.0, 0.0, 0.03], "X": [0.11, 0.11, 0.01], "L": [0.19, 0.2, 0.55, 0.54], "Γ": [1.2]}, "splitting_of_top_two_valence_bands_from_its_parents_under_this_strain_eV": 0.249, "small_cells_own_highest_level_above_the_valence_edge_eV": 0.001, "structure_before_relaxing": {"cell_A": [[7.99, 0.0, 0.0], [0.0, 11.3, 0.0], [0.0, 0.0, 7.7]], "symbols": ["Ge", "Si", "Si", "Si", "Ge", "Si", "Ge", "Si", "Ge", "Ge", "Si", "Si", "Si", "Ge", "Ge", "Ge", "Ge", "Si", "Si", "Si", "Si", "Si", "Si", "Ge", "Si", "Si", "Si", "Ge", "Si", "Ge", "Ge", "Si"], "positions_A": [[0.0, 0.0, 0.963], [0.0, 1.412, 2.888], [1.998, 2.825, 2.888], [1.998, 4.238, 0.963], [0.0, 0.0, 4.813], [0.0, 1.412, 6.738], [1.998, 2.825, 6.738], [1.998, 4.238, 4.813], [0.0, 5.65, 0.963], [0.0, 7.062, 2.888], [1.998, 8.475, 2.888], [1.998, 9.888, 0.963], [0.0, 5.65, 4.813], [0.0, 7.062, 6.738], [1.998, 8.475, 6.738], [1.998, 9.888, 4.813], [3.995, 0.0, 0.963], [3.995, 1.412, 2.888], [5.993, 2.825, 2.888], [5.993, 4.238, 0.963], [3.995, 0.0, 4.813], [3.995, 1.412, 6.738], [5.993, 2.825, 6.738], [5.993, 4.238, 4.813], [3.995, 5.65, 0.963], [3.995, 7.062, 2.888], [5.993, 8.475, 2.888], [5.993, 9.888, 0.963], [3.995, 5.65, 4.813], [3.995, 7.062, 6.738], [5.993, 8.475, 6.738], [5.993, 9.888, 4.813]]}, "structure_after_relaxing": {"cell_A": [[7.99, 0.0, 0.0], [0.0, 11.3, 0.0], [0.0, 0.0, 7.718]], "symbols": ["Ge", "Si", "Si", "Si", "Ge", "Si", "Ge", "Si", "Ge", "Ge", "Si", "Si", "Si", "Ge", "Ge", "Ge", "Ge", "Si", "Si", "Si", "Si", "Si", "Si", "Ge", "Si", "Si", "Si", "Ge", "Si", "Ge", "Ge", "Si"], "positions_A": [[0.028, 0.016, 0.981], [0.003, 1.481, 2.891], [2.006, 2.821, 2.906], [2.031, 4.228, 0.998], [-0.033, 0.023, 4.807], [-0.022, 1.448, 6.757], [2.01, 2.825, 6.74], [2.001, 4.26, 4.789], [-0.007, 5.581, 0.98], [0.001, 7.094, 2.92], [2.031, 8.463, 2.875], [2.003, 9.893, 0.995], [0.027, 5.611, 4.808], [0.005, 7.038, 6.727], [2.006, 8.479, 6.776], [2.033, 9.925, 4.794], [3.968, 0.021, 0.977], [3.994, 1.455, 2.919], [5.986, 2.799, 2.874], [5.959, 4.207, 0.975], [4.026, 0.029, 4.811], [4.019, 1.422, 6.728], [5.982, 2.805, 6.774], [5.99, 4.24, 4.814], [4.001, 5.605, 1.004], [3.994, 7.062, 2.891], [5.958, 8.455, 2.926], [5.988, 9.89, 0.998], [3.969, 5.629, 4.786], [3.99, 7.01, 6.758], [5.982, 8.471, 6.719], [5.957, 9.914, 4.789]]}}, "superlattice_before_relaxing": {"cell_A": [[7.99, 0.0, 0.0], [0.0, 11.3, 0.0], [0.0, 0.0, 30.772]], "symbols": ["Si", "Si", "Si", "Si", "Ge", "Si", "Si", "Si", "Ge", "Si", "Si", "Ge", "Ge", "Ge", "Ge", "Si", "Si", "Si", "Si", "Si", "Si", "Si", "Ge", "Si", "Si", "Ge", "Si", "Si", "Si", "Si", "Ge", "Si", "Si", "Si", "Si", "Si", "Ge", "Si", "Si", "Si", "Ge", "Si", "Si", "Ge", "Ge", "Ge", "Ge", "Si", "Si", "Si", "Si", "Si", "Si", "Si", "Ge", "Si", "Si", "Ge", "Si", "Si", "Si", "Si", "Ge", "Si", "Ge", "Si", "Si", "Si", "Ge", "Si", "Ge", "Si", "Ge", "Ge", "Si", "Si", "Si", "Ge", "Ge", "Ge", "Ge", "Si", "Si", "Si", "Si", "Si", "Si", "Ge", "Si", "Si", "Si", "Ge", "Si", "Ge", "Ge", "Si", "Ge", "Si", "Si", "Si", "Ge", "Si", "Ge", "Si", "Ge", "Ge", "Si", "Si", "Si", "Ge", "Ge", "Ge", "Ge", "Si", "Si", "Si", "Si", "Si", "Si", "Ge", "Si", "Si", "Si", "Ge", "Si", "Ge", "Ge", "Si"], "positions_A": [[7.968, 0.025, 0.966], [7.986, 1.463, 2.855], [2.013, 2.802, 2.871], [2.028, 4.218, 0.963], [0.004, 11.295, 4.784], [0.021, 1.43, 6.729], [2.006, 2.801, 6.714], [2.024, 4.211, 4.788], [0.003, 5.611, 0.998], [0.001, 7.117, 2.881], [1.982, 8.47, 2.896], [2.001, 9.937, 0.99], [7.99, 5.604, 4.755], [7.986, 7.071, 6.706], [2.037, 8.464, 6.688], [2.028, 9.907, 4.763], [4.016, 0.02, 0.974], [3.999, 1.431, 2.878], [5.977, 2.81, 2.876], [5.963, 4.239, 0.987], [3.991, 11.296, 4.775], [3.974, 1.396, 6.706], [5.985, 2.805, 6.709], [5.966, 4.234, 4.764], [3.993, 5.61, 0.948], [3.995, 7.074, 2.876], [6.008, 8.494, 2.872], [5.988, 9.94, 0.984], [3.996, 5.606, 4.804], [3.999, 7.017, 6.711], [5.953, 8.487, 6.714], [5.963, 9.915, 4.768], [7.968, 0.025, 8.634], [7.986, 1.463, 10.524], [2.013, 2.802, 10.54], [2.028, 4.218, 8.632], [0.004, 11.295, 12.453], [0.021, 1.43, 14.397], [2.006, 2.801, 14.382], [2.024, 4.211, 12.456], [0.003, 5.611, 8.666], [0.001, 7.117, 10.549], [1.982, 8.47, 10.564], [2.001, 9.937, 8.658], [7.99, 5.604, 12.423], [7.986, 7.071, 14.375], [2.037, 8.464, 14.357], [2.028, 9.907, 12.431], [4.016, 0.02, 8.643], [3.999, 1.431, 10.546], [5.977, 2.81, 10.544], [5.963, 4.239, 8.655], [3.991, 11.296, 12.443], [3.974, 1.396, 14.374], [5.985, 2.805, 14.377], [5.966, 4.234, 12.432], [3.993, 5.61, 8.616], [3.995, 7.074, 10.544], [6.008, 8.494, 10.541], [5.988, 9.94, 8.652], [3.996, 5.606, 12.472], [3.999, 7.017, 14.379], [5.953, 8.487, 14.382], [5.963, 9.915, 12.436], [0.028, 0.016, 16.318], [0.003, 1.481, 18.227], [2.006, 2.821, 18.242], [2.031, 4.228, 16.334], [7.958, 0.023, 20.144], [7.969, 1.448, 22.093], [2.01, 2.825, 22.077], [2.001, 4.26, 20.125], [7.983, 5.581, 16.317], [0.001, 7.094, 18.257], [2.031, 8.463, 18.211], [2.003, 9.893, 16.332], [0.027, 5.611, 20.145], [0.005, 7.038, 22.064], [2.006, 8.479, 22.112], [2.033, 9.925, 20.13], [3.968, 0.021, 16.313], [3.994, 1.455, 18.256], [5.986, 2.799, 18.21], [5.959, 4.207, 16.311], [4.026, 0.029, 20.148], [4.019, 1.422, 22.065], [5.982, 2.805, 22.11], [5.99, 4.24, 20.151], [4.001, 5.605, 16.34], [3.994, 7.062, 18.228], [5.958, 8.455, 18.262], [5.988, 9.89, 16.335], [3.969, 5.629, 20.123], [3.99, 7.01, 22.094], [5.982, 8.471, 22.055], [5.957, 9.914, 20.125], [0.028, 0.016, 24.036], [0.003, 1.481, 25.945], [2.006, 2.821, 25.96], [2.031, 4.228, 24.052], [7.958, 0.023, 27.862], [7.969, 1.448, 29.811], [2.01, 2.825, 29.795], [2.001, 4.26, 27.843], [7.983, 5.581, 24.035], [0.001, 7.094, 25.975], [2.031, 8.463, 25.929], [2.003, 9.893, 24.05], [0.027, 5.611, 27.863], [0.005, 7.038, 29.782], [2.006, 8.479, 29.83], [2.033, 9.925, 27.848], [3.968, 0.021, 24.031], [3.994, 1.455, 25.974], [5.986, 2.799, 25.928], [5.959, 4.207, 24.029], [4.026, 0.029, 27.866], [4.019, 1.422, 29.783], [5.982, 2.805, 29.828], [5.99, 4.24, 27.868], [4.001, 5.605, 24.058], [3.994, 7.062, 25.946], [5.958, 8.455, 25.98], [5.988, 9.89, 24.053], [3.969, 5.629, 27.841], [3.99, 7.01, 29.812], [5.982, 8.471, 29.773], [5.957, 9.914, 27.843]]}, "superlattice_after_relaxing": {"cell_A": [[7.99, 0.0, 0.0], [0.0, 11.3, 0.0], [0.0, 0.0, 30.772]], "symbols": ["Si", "Si", "Si", "Si", "Ge", "Si", "Si", "Si", "Ge", "Si", "Si", "Ge", "Ge", "Ge", "Ge", "Si", "Si", "Si", "Si", "Si", "Si", "Si", "Ge", "Si", "Si", "Ge", "Si", "Si", "Si", "Si", "Ge", "Si", "Si", "Si", "Si", "Si", "Ge", "Si", "Si", "Si", "Ge", "Si", "Si", "Ge", "Ge", "Ge", "Ge", "Si", "Si", "Si", "Si", "Si", "Si", "Si", "Ge", "Si", "Si", "Ge", "Si", "Si", "Si", "Si", "Ge", "Si", "Ge", "Si", "Si", "Si", "Ge", "Si", "Ge", "Si", "Ge", "Ge", "Si", "Si", "Si", "Ge", "Ge", "Ge", "Ge", "Si", "Si", "Si", "Si", "Si", "Si", "Ge", "Si", "Si", "Si", "Ge", "Si", "Ge", "Ge", "Si", "Ge", "Si", "Si", "Si", "Ge", "Si", "Ge", "Si", "Ge", "Ge", "Si", "Si", "Si", "Ge", "Ge", "Ge", "Ge", "Si", "Si", "Si", "Si", "Si", "Si", "Ge", "Si", "Si", "Si", "Ge", "Si", "Ge", "Ge", "Si"], "positions_A": [[7.958, 0.039, 0.971], [7.986, 1.463, 2.864], [2.012, 2.799, 2.881], [2.023, 4.232, 0.995], [0.007, 11.291, 4.786], [0.023, 1.43, 6.726], [2.007, 2.799, 6.715], [2.026, 4.209, 4.792], [-0.006, 5.612, 0.991], [-0.003, 7.119, 2.874], [1.983, 8.471, 2.888], [1.993, 9.956, 0.988], [7.991, 5.603, 4.748], [7.986, 7.069, 6.702], [2.039, 8.461, 6.691], [2.03, 9.902, 4.762], [4.027, 0.021, 0.969], [3.999, 1.428, 2.876], [5.978, 2.803, 2.877], [5.967, 4.21, 0.971], [3.991, 11.294, 4.772], [3.973, 1.395, 6.701], [5.985, 2.804, 6.705], [5.965, 4.234, 4.76], [4.001, 5.585, 0.969], [3.999, 7.072, 2.876], [6.009, 8.494, 2.874], [5.997, 9.94, 0.99], [3.995, 5.606, 4.806], [4.0, 7.014, 6.715], [5.952, 8.486, 6.71], [5.963, 9.916, 4.767], [7.968, 0.024, 8.629], [7.986, 1.458, 10.518], [2.013, 2.794, 10.535], [2.029, 4.214, 8.632], [0.005, 11.296, 12.45], [0.032, 1.445, 14.379], [2.01, 2.816, 14.367], [2.024, 4.212, 12.44], [0.004, 5.609, 8.663], [-0.001, 7.119, 10.544], [1.982, 8.469, 10.57], [2.002, 9.936, 8.66], [7.993, 5.601, 12.413], [7.995, 7.054, 14.374], [2.04, 8.468, 14.382], [2.027, 9.904, 12.441], [4.018, 0.019, 8.636], [4.0, 1.427, 10.539], [5.977, 2.806, 10.543], [5.962, 4.235, 8.654], [3.99, 11.291, 12.435], [3.962, 1.41, 14.343], [5.98, 2.802, 14.378], [5.966, 4.232, 12.432], [3.993, 5.607, 8.621], [3.996, 7.075, 10.547], [6.009, 8.496, 10.533], [5.989, 9.94, 8.645], [3.992, 5.598, 12.47], [3.99, 7.0, 14.383], [5.951, 8.446, 14.346], [5.964, 9.912, 12.431], [0.036, 0.005, 16.314], [0.002, 1.481, 18.22], [2.006, 2.825, 18.233], [2.037, 4.211, 16.304], [7.955, 0.029, 20.144], [7.967, 1.45, 22.096], [2.01, 2.826, 22.076], [2.0, 4.26, 20.121], [7.992, 5.579, 16.323], [0.004, 7.092, 18.263], [2.031, 8.461, 18.219], [2.011, 9.878, 16.334], [0.027, 5.611, 20.15], [0.005, 7.04, 22.067], [2.006, 8.484, 22.11], [2.032, 9.931, 20.13], [3.958, 0.024, 16.32], [3.993, 1.46, 18.258], [5.984, 2.805, 18.209], [5.953, 4.233, 16.327], [4.027, 0.033, 20.15], [4.02, 1.425, 22.069], [5.982, 2.806, 22.114], [5.99, 4.238, 20.154], [3.992, 5.626, 16.318], [3.99, 7.062, 18.226], [5.957, 8.455, 18.26], [5.978, 9.891, 16.329], [3.969, 5.628, 20.119], [3.988, 7.011, 22.089], [5.982, 8.475, 22.059], [5.957, 9.915, 20.125], [0.028, 0.02, 24.041], [0.003, 1.486, 25.952], [2.005, 2.829, 25.966], [2.031, 4.23, 24.053], [7.957, 0.024, 27.867], [7.957, 1.435, 29.83], [2.005, 2.808, 29.81], [2.002, 4.258, 27.86], [7.983, 5.582, 24.036], [0.002, 7.091, 25.978], [2.032, 8.463, 25.923], [2.003, 9.896, 24.048], [0.024, 5.612, 27.871], [-0.005, 7.053, 29.782], [2.005, 8.477, 29.807], [2.036, 9.929, 27.837], [3.968, 0.025, 24.038], [3.993, 1.461, 25.982], [5.986, 2.802, 25.929], [5.958, 4.208, 24.03], [4.028, 0.036, 27.875], [4.03, 1.409, 29.813], [5.986, 2.807, 29.829], [5.988, 4.24, 27.869], [4.001, 5.605, 24.054], [3.993, 7.059, 25.942], [5.957, 8.452, 25.988], [5.987, 9.89, 24.061], [3.971, 5.634, 27.842], [3.999, 7.025, 29.808], [5.984, 8.514, 29.808], [5.955, 9.918, 27.848]]}, "run_times": ["r²SCAN+rVV10 relaxation of a strained layer in VASP, 2 runs (32 atoms): 698 to 989 s each on 16 vCPUs (AMD EPYC, Intel Xeon).", "r²SCAN and HSE06 levels of a strained layer in VASP, 2 runs (32 atoms): 903 to 1,545 s each on 16 vCPUs (AMD EPYC, Intel Xeon).", "r²SCAN levels of a strained layer, without and with spin–orbit coupling, in VASP, 2 runs (32 atoms): 339 to 720 s each on 16 vCPUs (AMD EPYC).", "r²SCAN relaxation of the superlattice in VASP (128 atoms): 693 s on 60 vCPUs (Intel Xeon)."]}